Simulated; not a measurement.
{"formula": "La2Rh4AlGe3", "space_group": "P-4m2", "property": "relaxed structure and formation energy", "method": {"name": "r²SCAN", "program": "dft", "known_error": "On alloys and other crystals with few anions or none in our tests, it missed measured formation enthalpies by 0.05 eV per atom and volumes by 1.5% on average. Its competing phases and elements may have used any of our builds. Put on one zero, their energies agreed within 0.13 meV per atom in nine of ten, but about one magnetic run in fifty ended in another state."}, "notes": ["A learned potential took the relaxation's first steps, and DFT finished it. No distortion of lower symmetry was looked for, except any that an order of spins or orbitals brings, so the crystal may be unstable against one.", "The hull is built from a list of measured and predicted phases of these elements, in the same method. Most of those were relaxed by a learned potential and then loosely by DFT, which in a few left the potential's cell as it was.", "In our tests the cohesive energies of 22 transition metals missed by 0.4 eV per atom on average, and a compound carries its elements' errors in proportion.", "The states at the Fermi level are averaged over about 0.1 eV.", "A label such as Rh1 counts that element's sites, in the structure's order.", "The formation energy is relative to double hcp La, fcc Rh, fcc Al and diamond Ge.", "Our list of phases has no other structure of this formula, so none was compared."], "structure": {"cell": {"a": 4.244, "c": 10.314}, "sites": [["La", "2g", 0, 0.5, 0.2517], ["Rh", "1a", 0, 0, 0], ["Rh", "1b", 0.5, 0.5, 0], ["Rh", "2g", 0, 0.5, 0.631], ["Al", "1c", 0.5, 0.5, 0.5], ["Ge", "1d", 0, 0, 0.5], ["Ge", "2g", 0, 0.5, 0.8733]], "relaxed_in": "r²SCAN", "before_relaxation": {"source": "a calculated one from the Alexandria database", "space_group": "P-4m2", "cell": {"a": 4.268, "c": 10.361}, "sites": [["La", "2g", 0, 0.5, 0.252], ["Rh", "1a", 0, 0, 0], ["Rh", "1b", 0.5, 0.5, 0], ["Rh", "2g", 0, 0.5, 0.6304], ["Al", "1c", 0.5, 0.5, 0.5], ["Ge", "1d", 0, 0, 0.5], ["Ge", "2g", 0, 0.5, 0.8722]]}}, "values": {"formation_energy_eV_per_atom": -0.961, "energy_above_hull_meV_per_atom": 60, "cohesive_energy_eV_per_atom": 5.45, "band_gap_eV": 0.0, "states_at_fermi_level_per_eV_per_atom": 0.76, "unenhanced_sommerfeld_coefficient_mJ_per_K2_per_mol_of_atoms": 1.8, "density_g_per_cm3": 8.35, "volume_Å3_per_atom": 18.58, "magnetic_order": "none", "dimensions_of_bonding": 3, "is_polar": false, "nearest_neighbours_Å": {"Rh–Ge": 2.49, "Rh–Al": 2.52, "La–Rh": 3.24}, "neighbours": {"La": "8 Rh (4 at 3.24 and 4 at 3.35 Å), 6 Ge (4 at 3.27 and 2 at 3.33 Å) and 2 Al at 3.33 Å [1 more Ge at 3.90 Å]", "Rh1 and Rh2": "4 Ge at 2.49 Å, 4 Rh at 3.00 Å and 4 La at 3.35 Å", "Rh3": "3 Ge (1 at 2.50 and 2 at 2.52 Å), 2 Al at 2.52 Å and 4 La at 3.24 Å", "Al": "4 Rh at 2.52 Å, 4 Ge at 3.00 Å and 4 La at 3.33 Å [distorted cuboctahedron]", "Ge1": "4 Rh at 2.52 Å, 4 Al at 3.00 Å and 4 La at 3.33 Å [distorted cuboctahedron]", "Ge2": "5 Rh (4 at 2.49 and 1 at 2.50 Å) and 4 La at 3.27 Å [1 more La at 3.90 Å]"}, "shortest_distances_of_other_pairs_Å": {"Ge–Ge": 3.98}, "lowest_mixture_of_other_formulas": [{"formula": "La3Rh4Ge4", "space_group": "Immm", "share_of_atoms": 0.55, "formation_energy_eV_per_atom": -0.993, "structure_is_from": "the Materials Project"}, {"formula": "LaRh2Ge2", "space_group": "I4/mmm", "share_of_atoms": 0.25, "formation_energy_eV_per_atom": -0.967, "structure_is_from": "the Materials Project"}, {"formula": "RhAl", "space_group": "Pm-3m", "share_of_atoms": 0.2, "formation_energy_eV_per_atom": -1.167, "structure_is_from": "the Materials Project"}], "energy_above_that_mixture_meV_per_atom": 60}, "notes_on_the_results": {"notes": ["No lower state came from starting with parallel or opposed spins."]}, "run_times": {"relaxation_and_ground_state": ["The learned potential PET-MAD, first guess at the structure, which DFT may not use (10 atoms): 12 s on 4 vCPUs (AMD EPYC).", "r²SCAN single point, 17 runs (10 atoms): from 12 s (196 k-points, light settings) to 34 s (196 k-points, spin-polarised, light settings) on 4 vCPUs (AMD EPYC), summing to 6.9 min.", "r²SCAN single point, 2 runs (20 atoms, spin-polarised, light settings): 14 s (98 k-points) and 19 s (108 k-points) on 16 vCPUs (AMD EPYC).", "r²SCAN relaxation (10 atoms, 196 k-points, 6 steps): 28 s on 4 vCPUs (AMD EPYC).", "r²SCAN single point with band energies (10 atoms, 256 k-points, bands at 126 k-points): 14 s on 16 vCPUs (AMD EPYC).", "Together these used 43 vCPU-minutes."]}}